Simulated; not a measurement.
{"formula": "Ca3MgAl3Ge2", "space_group": "P-62m", "property": "plasma frequency and Fermi velocity", "method": {"name": "r²SCAN", "program": "The DFT code and BoltzTraP2 26.3.1", "known_error": "In our tests on 28 metals, its plasma frequencies missed the measured ones by 13% in the median and were mostly too high, most of all in the magnets Fe and FeSn, at 1.7 and 2.6 times the measured."}, "notes": ["BoltzTraP2 interpolated the bands from 112 irreducible k-points. The sums over the Fermi surface are at 300 K, without spin–orbit coupling. The plasma frequency is Drude's, unscreened. All electrons are taken to have one mean free path λ, which isn't calculated. Correlations that make electrons heavier are left out."], "structure": {"cell": {"a": 7.106, "c": 4.543}, "sites": [["Ca", "3f", 0.4332, 0, 0], ["Mg", "1a", 0, 0, 0], ["Al", "3g", 0.7523, 0, 0.5], ["Ge", "2d", "1/3", "2/3", 0.5]], "relaxed_in": "r²SCAN", "starting_structure": "a calculated one from the Alexandria database"}, "values": {"plasma_frequency_eV": 3.09, "rms_fermi_velocity_1e5_m_per_s": 5.34, "resistivity_times_mean_free_path_1e-16_ohm_m2": 29.5, "lowest_plasma_frequency_eV": 3.07, "highest_plasma_frequency_eV": 3.14, "resistivity_times_mean_free_path_along_best_axis_1e-16_ohm_m2": 26.0, "resistivity_times_mean_free_path_along_worst_axis_1e-16_ohm_m2": 31.7}, "ground_state": {"method": "r²SCAN", "program": "dft", "energy_above_hull_meV_per_atom": 90, "magnetic_order": "none"}, "notes_on_the_results": {"notes": ["The plasma frequency is 3.07 eV in the ab plane and 3.14 along c, with a root mean square of 3.09. On their own k-mesh, these sums have 0.28 states per eV and atom at the Fermi level.", "The resistivity times λ is 31.7 × 10⁻¹⁶ Ω m² in the ab plane and 26.0 along c, with a harmonic mean of 29.5."]}, "run_times": {"this_property": ["r²SCAN single point with band energies (9 atoms, 324 k-points, bands at 48 k-points): 23 s on 4 vCPUs (AMD EPYC).", "r²SCAN single point with band energies, 2 runs (9 atoms, 324 k-points): 10 s (bands at 112 k-points) and 16 s (bands at 320 k-points) on 16 vCPUs (AMD EPYC).", "BoltzTraP2, band interpolation and Boltzmann transport, 2 runs (9 atoms, 5 bands): 5 s (48 irreducible k-points) and 6 s (112 irreducible k-points) on 4 vCPUs (Intel Xeon).", "Together these used 9.2 vCPU-minutes."]}}